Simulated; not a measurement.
{"material": "amorphous W₇₆P₂₄", "nominal_atomic_percent": {"P": 24.0, "W": 76.0}, "how_its_cells_were_made": "The learned potential PET-MAD-S 1.6 cooled 6 melts of about 100 atoms (starting temperature 2900 to 3300 K) at 32 to 37 K/ps, with its pressure corrected to DFT's, to 45% of their starting temperature, and then to 300 K in a few ps. VASP, in r²SCAN at one k-point, without spin, then relaxed each glass's atoms and volume at 0 K. So fast a quench leaves more disorder than a real glass has, and the composition may really crystallise or unmix.", "cell": "Number 2 of 6. One cell's values scatter about the glass's.", "atoms_in_the_cell": {"P": 24, "W": 76}, "structure": {"method": "A learned potential's quench, relaxed in r²SCAN by VASP.", "cubic_cell_side_angstrom": 11.547, "positions_angstrom": {"P": [[10.8, 9.84, 0.7], [9.21, 5.17, 8.1], [5.89, 10.13, 7.32], [3.12, 8.99, 10.26], [8.22, 9.89, 4.78], [6.88, 4.1, 6.01], [9.0, 0.99, 6.18], [10.61, 2.09, 8.09], [5.98, 4.02, 10.99], [11.5, 4.0, 1.11], [1.24, 7.58, 1.18], [10.28, 8.3, 7.99], [10.83, 3.73, 4.78], [8.12, 6.23, 1.82], [3.58, 7.19, 2.98], [2.23, 10.56, 3.13], [6.95, 7.17, 8.15], [3.94, 3.14, 5.47], [4.03, 0.68, 10.95], [7.54, 11.25, 10.39], [11.43, 11.52, 9.51], [1.42, 5.85, 7.08], [4.22, 7.71, 6.35], [5.69, 8.75, 0.38]], "W": [[4.56, 4.88, 1.66], [5.6, 2.39, 7.13], [6.26, 6.51, 6.0], [8.56, 2.85, 4.25], [4.65, 0.28, 3.24], [8.31, 8.34, 0.67], [3.5, 9.51, 7.95], [2.24, 3.21, 0.25], [5.77, 2.69, 3.95], [11.13, 7.86, 10.99], [9.38, 1.27, 9.89], [4.38, 0.25, 6.01], [5.9, 11.2, 0.51], [4.32, 5.23, 4.24], [5.05, 2.27, 1.0], [9.82, 9.51, 2.96], [2.14, 0.97, 4.56], [2.99, 9.62, 5.27], [1.06, 8.43, 3.44], [9.83, 4.75, 2.86], [5.92, 7.27, 2.4], [1.87, 4.08, 8.98], [6.49, 6.41, 11.28], [1.86, 5.42, 2.48], [5.72, 9.35, 4.94], [0.14, 1.27, 0.1], [6.64, 1.89, 9.97], [2.62, 0.76, 1.45], [3.83, 5.03, 7.3], [10.41, 10.76, 7.38], [6.92, 0.38, 5.01], [3.2, 2.93, 2.97], [11.41, 1.58, 5.83], [1.61, 11.31, 7.36], [2.16, 6.96, 9.2], [6.97, 5.09, 3.76], [8.76, 7.11, 9.62], [11.28, 4.1, 7.16], [8.34, 3.95, 10.18], [7.37, 3.86, 1.43], [4.22, 2.83, 9.53], [4.58, 0.33, 8.6], [2.57, 2.22, 7.25], [1.8, 9.83, 0.53], [8.05, 7.51, 4.08], [6.97, 9.93, 2.61], [0.38, 2.51, 2.92], [9.47, 9.78, 9.96], [1.71, 3.99, 5.09], [7.21, 1.26, 2.28], [2.4, 6.76, 5.08], [7.59, 0.14, 7.94], [11.28, 6.11, 9.02], [8.33, 2.92, 7.6], [3.61, 7.29, 0.45], [0.13, 11.47, 2.39], [11.37, 6.14, 4.72], [1.19, 5.61, 11.32], [10.55, 7.22, 2.2], [0.89, 9.4, 9.29], [9.01, 5.39, 5.72], [6.7, 9.08, 9.72], [4.12, 9.46, 2.22], [0.24, 10.54, 4.97], [10.22, 8.34, 5.41], [11.16, 3.43, 10.18], [2.01, 1.04, 9.79], [0.89, 8.31, 6.78], [6.23, 4.8, 8.48], [8.08, 8.95, 7.01], [9.5, 2.43, 1.07], [4.72, 7.16, 8.88], [8.9, 11.29, 0.89], [9.36, 0.44, 3.69], [9.74, 5.48, 0.1], [3.92, 5.2, 10.48]]}}, "density": {"method": "The volume that VASP's r²SCAN gave after the learned potential's quench.", "known_error": "Against 31 measured amorphous metals it was 3% high on average, and its root-mean-square error in a change was 9%.", "g_per_cm3": 15.9}, "resistivity": {"method": "Calculated by the Kubo–Greenwood formula, in r²SCAN without spin, by our plane-wave PAW DFT code, at 500 eV on a shifted 3×3×3 mesh. The formula's delta function is broadened to a half-width of 0.1 eV at 1/e of its height. The conductivity is averaged over the axes. The structure is VASP's relaxed one, with no thermal motion, so the temperature enters only by the Fermi function. Spin–orbit coupling, localisation beyond the cell, and a real sample's impurities, voids and surfaces are left out.", "known_error": "It narrowly missed our bar on 93 measured amorphous metals with under 40% of Mn, Fe and Co. It was about 10% low on average, and the root-mean-square error of the logarithm was 26% (32% among films), against 53% for one constant. By a split made afterwards, the 71 that are based on transition metals give 21% against 28%, with 83% of clearly different pairs in the right order, where our bar is 85%. All ten that measure over 300 µΩ cm came out at 0.4 to 0.7 of that. Only one of the 93 held nitrogen, and none was a boride or phosphide of an early transition metal.", "cautions": ["Some of these results are doubtful; see the notes after them."], "at_300_k_microohm_cm": 186.0, "at_other_broadenings_microohm_cm": {"0.05 eV": 192.0, "0.2 eV": 172.0, "0.4 eV": 153.0}, "notes_on_the_results": {"cautions": ["In this cell, the program found no broadening at which the conductivity is level at 300 K.", "Among the checked alloys that were calculated at 100 to 200 µΩ cm, one constant did as well as this method (22%), so a small difference from another such alloy may not be real."]}}, "density_of_states": {"method": "Our sums over the same levels, in r²SCAN without spin, by our plane-wave PAW DFT code, each broadened by exp(−x²/s²) with s = 0.15 eV, and counting both spins.", "known_error": "It wasn't checked against measurements. A measured Sommerfeld coefficient is larger than the bare one, by the electrons' coupling to vibrations and spins.", "at_the_fermi_level_per_ev_and_atom": 0.53}, "run_times": ["r²SCAN ground state and Kubo–Greenwood sums in our DFT code (100 atoms): 215 s on 16 vCPUs (AMD EPYC)."]}